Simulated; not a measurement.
{"formula": "TiPt", "space_group": "Pmma", "property": "surface energy and work function", "of": {"face": "(1 0 1)", "termination": "Ti, with Pt at 1.29 Å beneath it as cut"}, "method": {"name": "r²SCAN on a slab", "program": "dft", "known_error": "In our r²SCAN tests on four faces of Fe and Ni, work functions were 0.25 to 1.0 eV too low, and Fe's mean surface energy matched measurement; other magnets' are untested."}, "notes": ["The slab was started in the crystal's magnetic order, and no other was tried at the face.", "The surface stress is rough: in our test on one face of a metal, it went from 0.8 to 1.9 N/m with the mesh and the thickness.", "The moments are sizes, for each element's outermost atoms, however deep those lie. Each is within a sphere whose radius is about 0.4 of its atom's shortest bond, so a change in that bond at the face changes the value by that alone.", "The cut breaks 43.2 Ti–Pt (2.74 Å), 5.4 Pt–Pt (2.93 Å) and 5.4 Ti–Ti (3.00 Å) bonds per nm², for the two new faces together.", "The slab is bare and stoichiometric. A learned potential (PET-OMat) chose its cut and starting positions, from which r²SCAN relaxed it. A reconstruction may have been missed, and no other thickness was tried.", "The values leave out spin–orbit coupling.", "The remaining notes are on the crystal's structure and ground state.", "A real form can lie above another if it is made at high pressure or temperature. DFT can also misrank two forms, as r²SCAN puts rutile above anatase, and hcp Co above bcc."], "caution": "The crystal's structure or ground state is in some doubt; see the notes after the results.", "structure": {"cell": {"a": 4.594, "b": 2.774, "c": 4.854}, "sites": [["Ti", "2e", 0.25, 0, 0.1992], ["Pt", "2f", 0.25, 0.5, 0.687]], "relaxed_in": "r²SCAN", "starting_structure": "a calculated one from the Materials Project", "slab": {"atoms": 32, "thickness_A": 13.3, "surface_cell": {"a": 2.77, "b": 13.37, "gamma": 90.0}}}, "values": {"surface_energy_J_per_m2": 2.44, "work_function_eV": 3.84, "tensile_surface_stress_averaged_over_directions_N_per_m": 0.5, "outer_atoms_move_out_from_slab_middle_A": {"Ti": -0.32}, "moment_within_spheres_of_topmost_atoms_μB": {"Ti": 1.09}, "their_moment_within_spheres_in_the_crystal_μB": {"Ti": 0.33}}, "ground_state": {"method": "r²SCAN", "program": "dft", "energy_above_hull_meV_per_atom": 7, "magnetic_order": "antiferromagnetic", "kind_of_order_is_decided_in_this_method": false}, "notes_on_the_results": {"notes": ["The remaining notes are on the crystal's structure and ground state.", "The crystal lies 7 meV per atom above another structure of this formula, one built by analogy in space group P2_1/m.", "The magnetic order is undecided, since the lowest states are too close to rank with confidence. DFT often gives a metal weak moments that the real one lacks, so this one's may not be real."]}, "run_times": {"this_property": ["The learned potential PET-OMat, first guess at the structure, which DFT may not use (8 atoms): 9 s on 4 vCPUs (Intel Xeon).", "The learned potential PET-OMat, screening and relaxations of candidate slabs, 3 runs (at most 96 atoms): from 29 s (1 face) to 73 s (12 faces) on 16 vCPUs, summing to 2.3 min.", "r²SCAN relaxation in a fixed cell, 3 runs (spin-polarised, cell with vacuum): from 2.9 min (16 atoms, 104 k-points, 3 steps) to 3.8 min (32 atoms, 39 k-points, 5 steps) on 16 vCPUs, summing to 9.7 min.", "r²SCAN relaxation in a fixed cell (24 atoms, 52 k-points, spin-polarised, cell with vacuum, 7 steps): 7.7 min on 32 vCPUs (AMD EPYC).", "r²SCAN single point, 6 runs (spin-polarised): from 30 s (8 atoms, 1,680 k-points) to 3.9 min (16 atoms, 240 k-points, cell with vacuum) on 16 vCPUs (AMD EPYC), summing to 10 min.", "r²SCAN single point (32 atoms, 100 k-points, spin-polarised, cell with vacuum): 39 min on 32 vCPUs (Intel Xeon).", "r²SCAN relaxation in a fixed cell, with its SCF unconverged (24 atoms, 52 k-points, spin-polarised, cell with vacuum, 2 steps): 6.0 min on 16 vCPUs (AMD EPYC).", "r²SCAN single point, with its SCF unconverged (32 atoms, 100 k-points, spin-polarised, cell with vacuum): 14 min on 16 vCPUs (AMD EPYC).", "Together these used 36 vCPU-hours.", "These runs were for 4 cuts of its faces together."]}}